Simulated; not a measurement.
{"formula": "K2AgCu2Cl6", "space_group": "C2/m", "property": "Bader charges", "method": {"name": "r²SCAN+U+rVV10 (U = 3 eV on Cu), with Bader's analysis of the density", "program": "our DFT code", "known_error": "In our tests on over 100 crystals, our DFT code's and VASP's mean charges of an element differed by 0.01 e in the median, and by about 0.3 e at most, in perchlorates, where our DFT code's match a calculation with all the electrons."}, "notes": ["Sites are numbered by element in the order of the structure's list, and are given only where an element's atoms differ by 0.05 e or more.", "A Bader charge is not an oxidation state: in a salt it's usually smaller, and in an alloy it also counts how the atoms share the space.", "Our own script averages the atoms' charges, and gives any maximum of the density on a bond between two like atoms of a non-metal or metalloid to those atoms.", "Electrons between the atoms, as in an electride, count as an atom's unless the density has a maximum there."], "caution": "The crystal's structure or ground state is in some doubt; see the notes after the results.", "values": {"mean_charges_e": {"K": 0.88, "Ag": 0.75, "Cu": 0.64, "Cl": -0.63}, "charges_of_unlike_sites_e": {"Cl1": -0.7, "Cl2": -0.6}, "mean_basin_volumes_Å3": {"K": 22.2, "Ag": 17.9, "Cu": 15.1, "Cl": 30.1}}, "structure": {"cell": {"a": 12.971, "b": 6.902, "c": 6.859, "beta": 117.29}, "sites": [["K", "4i", 0.2312, 0, 0.6959], ["Ag", "2a", 0, 0, 0], ["Cu", "4i", 0.4411, 0, 0.2855], ["Cl", "4i", 0.2531, 0, 0.1665], ["Cl", "8j", 0.0523, 0.2508, 0.2953]], "relaxed_in": "r²SCAN+U+rVV10 (U = 3 eV on Cu)", "starting_structure": "a calculated one from the Alexandria database"}, "ground_state": {"method": "r²SCAN+U+rVV10", "program": "our DFT code", "energy_above_hull_meV_per_atom": 58, "magnetic_order": "none"}, "notes_on_the_results": {"notes": ["The remaining notes are on the crystal's structure and ground state.", "The ground state's Fermi level lies about 0.4 eV below a gap of about 2.5 eV, with 1 hole between them for every 11 atoms.", "The crystal comes out as a metal with its U, which suits insulators: a U favours moments, and an order of charges or orbitals that would open a gap can be missed."]}, "run_times": {"this_property": ["Our DFT code, r²SCAN+U+rVV10 single point with Bader charges (11 atoms, 336 k-points): 57 s on 16 vCPUs (Intel Xeon)."]}}